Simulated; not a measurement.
{"formula": "Na2CaAsF", "space_group": "P4/mmm", "property": "refractive index and optical absorption", "method": {"name": "r²SCAN by independent particles, moved to HSE06's gap, without excitons, local fields, phonons or spin–orbit coupling", "program": "dft", "known_error": "In our tests on 54 crystals with direct gaps over 1.2 eV, it missed the refractive index measured below the gap by 3% on average, while Abbe numbers were about a quarter too high, and absorption near the edge was often only half the measured."}, "notes": ["The onsets share the error of HSE06's gap. In our tests on 150 semiconductors to which it gave 1 to 4 eV, HSE06 missed the measured gap by 0.3 eV on average, and was up to about 1 eV too narrow in ionic ones.", "The remaining notes are on the crystal's structure and ground state.", "The gap in r²SCAN is typically 20 to 30% too narrow, by our tests."], "caution": "Some of these results are doubtful; see the notes after them.", "structure": {"cell": {"a": 4.431, "c": 4.827}, "sites": [["Na", "2e", 0, 0.5, 0.5], ["Ca", "1a", 0, 0, 0], ["As", "1c", 0.5, 0.5, 0], ["F", "1b", 0, 0, 0.5]], "relaxed_in": "r²SCAN", "starting_structure": "a calculated one from the Alexandria database"}, "values": {"refractive_index_at_long_wavelengths": 2.46, "electronic_permittivity": 6.07, "refractive_index_at_589_nm": 3.11, "refractive_index_at_589_nm_by_polarisation": {"across c": 3.37, "along c": 2.55}, "birefringence_at_long_wavelengths": 0.27, "birefringence_at_589_nm": 0.819, "abbe_number": null, "onset_of_direct_absorption_at_1_per_μm_eV": 2.0, "onset_above_band_gap_eV": 0.1, "onset_of_direct_absorption_at_10_per_μm_eV": 2.2, "direct_absorption_at_589_nm_per_μm": 6.1, "efficiency_of_an_ideal_solar_cell_0.5_μm_thick_by_direct_absorption_percent": 21.5}, "ground_state": {"method": "r²SCAN", "program": "dft", "energy_above_hull_meV_per_atom": 41, "magnetic_order": "none"}, "notes_on_the_results": {"notes": ["Every transition is moved up by 0.19 eV, which makes the least direct gap 1.99 eV, as in HSE06. The band gap in HSE06 is 1.91 eV, and without phonons nothing is absorbed between the two.", "The transition across r²SCAN's least direct gap, at Γ, is allowed: its Kane energy 2|p|²/m is 3.91 eV, as a mean over polarisations (5.9 across c and 0.00 along c). Several states lie at each end, and the Kane energy is summed over those at one end.", "Some polarisation reaches 1 per μm at 2.00 eV, and at 2.50 eV all of them do, a spread of 0.50 eV. By axis, it is first reached at 2.00 eV across c and 2.50 eV along c.", "Up to 9 eV, the mean ε₂, smoothed by 0.1 eV, has peaks of 11 at 4.4 eV and 7.8 at 5.9 eV.", "Light of 589 nm lies above the direct gap, so the index there is the real part of a complex one, which we haven't tested and which can change fast with the wavelength. The mean index rises by 0.0244 from 656 to 486 nm, for an Abbe number of 86.4, which doesn't count, since the crystal absorbs at or near those wavelengths.", "Sunlight (AM1.5G) offers 16.8 mA/cm² above the band gap of 1.91 eV, of which a film 500 nm thick on a mirror, with no reflection at its front, absorbs 14.5 by direct transitions. With only the radiative loss of a perfect absorber with that gap, a film's efficiency would be 21.5%.", "Spin–orbit coupling, which is left out, narrows the band gap by 0.08 eV, and may move the onsets by as much."]}, "run_times": {"this_property": ["HSE06 single point with band energies (5 atoms, 5×5×5 k-mesh, bands at 3 k-points): 18 s on 16 vCPUs (Intel Xeon).", "r²SCAN single point with independent-particle optics (5 atoms, 192 k-points, 48-point k-mesh for the optics, 50 bands, k·p interpolation between the k-points): 23 s on 4 vCPUs (Intel Xeon).", "r²SCAN single point with independent-particle optics (5 atoms, 192 k-points, 1 k-point for the optics, 14 empty bands): 8 s on 4 vCPUs (Intel Xeon).", "Together these used 6.9 vCPU-minutes."]}}